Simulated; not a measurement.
{"series": "The residual resistivity of aluminides with W on sites of Al, about 3 for each 100 of all the crystal's sites", "what_changes": "the host", "about": "These values are gathered from the members' own records, and the series may have further members that aren't given here. A pair of members is compared in the methods that have both. The methods disagree on it if two put it in opposite orders, each by more than any stated margin, and it's otherwise too close to tell if one is within that margin. Signs are counted likewise. A percentage is null where the mean size is within the margin. Agreement between methods doesn't show that they're right.", "quantities": [{"quantity": "the residual resistivity, in µΩ·cm", "methods_and_checks": ["The Kubo–Greenwood formula on plane-wave DFT in VASP, with our own extrapolation from an added scattering rate η to none, in three random supercells of about 200 sites, with their atoms at rest after relaxations by a learned potential and then PBEsol. The cells' scatter leaves a value unsure by several per cent or more, in all the methods alike, so close members' order is unsure. We didn't calculate whether a crystal would hold so much disorder. We compared about 680 of our results with about 3 defects for each 100 sites, in PBEsol, with the dilute limit by another method and program, which they needn't match exactly. In hosts with ample carriers, about 530 defects with no spin gave a median of 0.99 times that limit, with four fifths between 0.78 and 1.22 times, and all between 0.3 and 2.5. Another 70 weak scatterers, whose limit is under 5 µΩ·cm, gave 0.8 to 2.3 times, and 34 that were run with spin 0.2 to 1.9. In semimetals and other hosts with few carriers, 46 gave 0.1 to 3.3 times. That leaves out the cases that we call unresolved and ten whose guests lay in another place, and no larger amount was compared. The functionals share these errors, so their spread is no bound on them. This method narrowly passed its lab check on crystals. r²SCAN (or PBEsol, for three with moments) was off by a factor of 1.32 on average, where our limit for passing is 1.35, against the measured residual resistivities of 21 crystals with 2 to 26% of vacancies or solutes. It gave 0.6 to 1.3 times the measured value, but 3.5 times for one nitride whose perfect crystal is unstable. It put in the right order all ten pairs that differ only in amount, and whose measured values differ by over 20%. None had interstitials or exchanged atoms, and none was of NiAl, TiN, Ru, Mo, Rh or Ir."], "members": [{"member": "Al3Sc (L12), with 2.9 for each 100 of all its sites, which is 4% of its Al sites", "r²SCAN": 61.1, "PBEsol": 63.8, "LDA": 64.6}, {"member": "CuAl2 (θ phase), with 2.9 for each 100 of all its sites, which is 4% of its Al sites", "r²SCAN": 48.7, "PBEsol": 47.1, "LDA": 46.6}, {"member": "NiAl (CsCl type), with 2.8 for each 100 of all its sites, which is 6% of its Al sites", "r²SCAN": 46.1, "PBEsol": 47.8, "LDA": 48.3}, {"member": "RuAl (CsCl type), with 2.8 for each 100 of all its sites, which is 6% of its Al sites", "r²SCAN": 13.4, "PBEsol": 13.4, "LDA": 13.5}], "agreement": {"margin": 2.0, "all methods": {"on_each_member's_sign": {"agree": 4, "disagree": 0}, "on_each_pair's_order": {"agree": 5, "disagree": 0, "too_close_to_tell": 1}}, "PBEsol against r²SCAN": {"on_each_member's_sign": {"agree": 4, "disagree": 0}, "on_each_pair's_order": {"agree": 5, "disagree": 0, "too_close_to_tell": 1}, "mean_difference": 0.7, "mean_absolute_difference_as_percent_of_the_mean_size": 3.5, "mean_absolute_difference_in_changes_between_members_as_percent_of_their_mean_size": 10.0}, "LDA against r²SCAN": {"on_each_member's_sign": {"agree": 4, "disagree": 0}, "on_each_pair's_order": {"agree": 5, "disagree": 0, "too_close_to_tell": 1}, "mean_difference": 0.925, "mean_absolute_difference_as_percent_of_the_mean_size": 4.7, "mean_absolute_difference_in_changes_between_members_as_percent_of_their_mean_size": 13.0}}}]}